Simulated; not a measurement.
{"formula": "La2I5Cl", "space_group": "Pm", "property": "refractive index and optical absorption", "method": {"name": "r²SCAN+rVV10 by independent particles, moved to HSE06's gap, without excitons, local fields, phonons or spin–orbit coupling", "program": "dft", "known_error": "In our tests on 54 crystals with direct gaps over 1.2 eV, it missed the refractive index measured below the gap by 3% on average, while Abbe numbers were about a quarter too high, and absorption near the edge was often only half the measured."}, "notes": ["If p, d or f levels of I form a band edge, spin–orbit coupling mixes them, which can brighten a weak or forbidden transition, though not one that parity forbids, and can shrink the spread between polarisations. r²SCAN+rVV10 misplaces the f levels of La, so the transitions from or to them are unreliable.", "The onsets share the error of HSE06's gap. In our tests on 150 semiconductors to which it gave 1 to 4 eV, HSE06 missed the measured gap by 0.3 eV on average, and was up to about 1 eV too narrow in ionic ones.", "The remaining notes are on the crystal's structure and ground state.", "The gap of a halide in r²SCAN+rVV10 is typically 25 to 35% too narrow, by our tests.", "With spin–orbit coupling a gap in r²SCAN+rVV10 is usually too narrow, so it needn't be nearer the real one than the gap without."], "caution": "Some of these results are doubtful; see the notes after them.", "structure": {"cell": {"a": 8.584, "b": 4.521, "c": 8.978, "beta": 120.13}, "sites": [["La", "1a", 0, 0, 0], ["La", "1b", 0.3476, 0.5, 0.6819], ["I", "1a", 0.0449, 0, 0.6402], ["I", "1a", 0.4236, 0, 0.4653], ["I", "1a", 0.5937, 0, 0.9667], ["I", "1b", 0.3003, 0.5, 0.0555], ["I", "1b", 0.9902, 0.5, 0.2676], ["Cl", "1b", 0.7948, 0.5, 0.79]], "relaxed_in": "r²SCAN+rVV10", "starting_structure": "a calculated one from the Open Quantum Materials Database"}, "values": {"refractive_index_at_long_wavelengths": 2.21, "electronic_permittivity": 4.88, "refractive_index_at_589_nm": 2.32, "refractive_index_at_589_nm_by_polarisation": {"nearly perpendicular to the bc plane": 2.26, "at 3° from c": 2.33, "along b": 2.35}, "birefringence_at_long_wavelengths": 0.078, "birefringence_at_589_nm": 0.091, "abbe_number": 15, "onset_of_direct_absorption_at_1_per_μm_eV": 3.5, "onset_above_band_gap_eV": 0.22, "onset_of_direct_absorption_at_10_per_μm_eV": 3.72, "direct_absorption_at_589_nm_per_μm": 0, "efficiency_of_an_ideal_solar_cell_0.5_μm_thick_by_direct_absorption_percent": 1.3}, "ground_state": {"method": "r²SCAN+rVV10", "program": "dft", "energy_above_hull_meV_per_atom": 33, "magnetic_order": "none"}, "notes_on_the_results": {"notes": ["Every transition is moved up by 0.64 eV, which makes the least direct gap 3.28 eV, as in HSE06. That is also its band gap.", "The transition across r²SCAN+rVV10's least direct gap, at Γ, is weak: its Kane energy 2|p|²/m is 0.02 eV, as a mean over polarisations. The first transition at that point whose mean Kane energy is 1 eV or more lies 1.69 eV higher.", "Some polarisation reaches 1 per μm at 3.45 eV, and at 3.55 eV all of them do, a spread of 0.10 eV. The first polarisation lies at 55° from c and the last at 12° from a, 78° apart.", "Up to 10 eV, the mean ε₂, smoothed by 0.1 eV, has a peak of 7.7 at 6.1 eV.", "Spin–orbit coupling, which is left out, narrows the least direct gap by 0.30 eV, and may move the onsets by as much."]}, "run_times": {"this_property": ["HSE06 single point with band energies (8 atoms, 45 k-points, bands at 8 k-points): 56 s on 16 vCPUs (Intel Xeon).", "r²SCAN+rVV10 single point with independent-particle optics (8 atoms, 60 k-points, 30-point k-mesh for the optics, 133 bands, k·p interpolation between the k-points): 2.3 min on 4 vCPUs (Intel Xeon).", "r²SCAN+rVV10 single point with independent-particle optics (8 atoms, 60 k-points, 1 k-point for the optics, 45 empty bands): 80 s on 4 vCPUs (Intel Xeon).", "Together these used 29 vCPU-minutes."]}}